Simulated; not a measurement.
{"material": "bilayer InSiSe₃", "family": "van der Waals bilayers", "design": {"layer": "InSiSe3"}, "joint": "bilayer InSiSe₃", "method": "Two layers in vacuum, at 0 K, with their atoms and lattice relaxed in r²SCAN+rVV10 (PAW, 500 eV, and 700 eV for the lattice). They are also pressed up to 1.2 Å closer and relaxed again, and the lower minimum is kept. Stiffnesses are those between the layers' centres of mass, with each plane of atoms free to move as a whole, and that for shear is the mean of two directions. The parted layers keep the joint's lattice. Where a crystal has two unlike gaps that alternate, only one is calculated. Band gaps are found on a k-mesh, where any spin–orbit shift is r²SCAN's, and any shift to HSE06 is interpolated from a mesh that may be coarser. Energies and forces have no spin–orbit coupling or dipole correction. No other stacking, magnetic order or charge-density wave is sought.", "check_against_measurements": {"summary": "Against the shear modes of few-layer graphene, hBN and 18 stacks of chalcogenides, measured by Raman scattering or pump and probe, the mean shear stiffness was 38% off in a change between two of them, and it met the check's bar only without Bi₂Te₃ (Zhao et al., 2014), which had been set aside beforehand. It was too low in every case, and by 26 to 62% in the tellurides, among them MnBi₂Te₄ (Bartram et al., 2022), the only magnet or ternary, and one crystal's softer direction was threefold off (Froehlicher et al., 2017). Against breathing modes the normal stiffness was too low in 17 of 20 crystals, and most of its error is from Bi₂Te₃ and MnBi₂Te₄, whose measurements others contradict. The gap was 0.15 Å wider on average than 26 bulk crystals' (Crystallography Open Database), or 0.08 Å without the four whose outermost atoms are pnictogens. The work of separation missed its bar, and at 0.19 J/m² off in a change did no better than predicting none.", "properties": {"shear stiffness": {"bar": "met", "least_change_taken_as_resolved": "40%"}, "normal stiffness": {"bar": "missed, with an error in a change of 76% on all 20 crystals, against a bar of 28%, and 104% for predicting no change", "least_change_taken_as_resolved": "80%"}, "gap between the layers": {"bar": "missed, with an error in a change of 0.33 Å, against a bar of 0.15, and 0.64 for predicting no change", "least_change_taken_as_resolved": "0.35 Å"}}, "failed": {"work of separation": "an error in a change of 0.19 J/m², against a bar of 0.10 and 0.19 for predicting no change"}}, "start": "The layers began as they lie in a library's structure of the crystal, which a learned potential had relaxed. The library doesn't list that structure as measured. Their gap began at 3.95 Å. Once relaxed, they were pressed 1.2 Å closer and relaxed again, which led to the same energy, within 0.002 J/m².", "spins": "The calculation has no spin polarisation.", "k_mesh": [10, 10], "values": {"normal_stiffness_GPa_per_nm": 46.3, "breathing_mode_per_cm": 27.6, "breathing_mode_share_of_rigid_motion": 1.0, "shear_stiffness_GPa_per_nm": 11.4, "shear_modes_per_cm": [13.7, 13.7], "gap_between_outermost_nuclei_angstrom": 3.262, "nearest_atoms": "Se–Se", "nearest_distance_angstrom": 3.9, "work_of_separation_J_per_m2": 0.254, "rigid_pull_angstrom_and_J_per_m2": [[-0.3595, 0.0438], [-0.1795, 0.0092], [0.0005, 0.0], [0.1805, 0.0066], [0.3605, 0.0221], [0.5405, 0.0421], [0.7205, 0.0635], [0.9005, 0.0846], [1.0805, 0.1042]], "one_layer_as_it_lies_in_the_joint": {"method": "HSE06 plus r²SCAN's spin–orbit shift", "band_gap_eV": 2.37}, "bilayer": {"method": "HSE06 plus r²SCAN's spin–orbit shift", "band_gap_eV": 2.05}}, "structure_before_relaxing": {"lattice_angstrom": [[6.6085, 0.0, 0.0], [-3.3043, 5.7231, 0.0], [0.0, 0.0, 25.92]], "symbols": ["In", "In", "Se", "Se", "Se", "Se", "Se", "Se", "Si", "Si", "In", "In", "Se", "Se", "Se", "Se", "Se", "Se", "Si", "Si"], "positions_angstrom": [[3.304, 1.908, 9.196], [0.0, 3.815, 9.196], [1.106, 1.915, 7.407], [4.397, 0.0, 7.407], [2.198, 3.808, 10.985], [-1.106, 1.915, 10.985], [-2.198, 3.808, 7.407], [2.212, 0.0, 10.985], [0.0, 0.0, 8.051], [0.0, 0.0, 10.341], [3.304, 1.908, 16.724], [0.0, 3.815, 16.724], [1.106, 1.915, 14.935], [4.397, 0.0, 14.935], [2.198, 3.808, 18.513], [-1.106, 1.915, 18.513], [-2.198, 3.808, 14.935], [2.212, 0.0, 18.513], [0.0, 0.0, 15.579], [0.0, 0.0, 17.869]], "layer": [0, 0, 0, 0, 0, 0, 0, 0, 0, 0, 1, 1, 1, 1, 1, 1, 1, 1, 1, 1]}, "structure": {"lattice_angstrom": [[6.5168, 0.0, 0.0], [-3.2584, 5.6437, 0.0], [0.0, 0.0, 25.92]], "symbols": ["In", "In", "Se", "Se", "Se", "Se", "Se", "Se", "Si", "Si", "In", "In", "Se", "Se", "Se", "Se", "Se", "Se", "Si", "Si"], "positions_angstrom": [[3.258, 1.881, 9.557], [0.0, 3.762, 9.557], [1.095, 1.897, 7.789], [4.327, 0.0, 7.789], [2.162, 3.745, 11.329], [-1.096, 1.898, 11.329], [-2.163, 3.747, 7.789], [2.192, 0.0, 11.329], [0.0, 0.0, 8.422], [0.0, 0.0, 10.698], [3.258, 1.881, 16.362], [0.0, 3.762, 16.362], [1.096, 1.898, 14.591], [4.325, 0.0, 14.591], [2.163, 3.747, 18.13], [-1.095, 1.897, 18.13], [-2.162, 3.745, 14.591], [2.19, 0.0, 18.13], [0.0, 0.0, 15.221], [0.0, 0.0, 17.498]], "layer": [0, 0, 0, 0, 0, 0, 0, 0, 0, 0, 1, 1, 1, 1, 1, 1, 1, 1, 1, 1]}, "run_times": ["r²SCAN+rVV10 relaxation of the lattice in the DFT code, 2 runs (20 atoms): 138 to 141 s each on 16 vCPUs (AMD EPYC).", "r²SCAN+rVV10 relaxation, 3 runs (10 to 20 atoms): 28 to 40 s each on 16 vCPUs (AMD EPYC).", "r²SCAN+rVV10 single points, 9 runs (20 atoms): 127 to 480 s each on 16 vCPUs (AMD EPYC).", "r²SCAN+rVV10 band edges, 4 runs (10 to 20 atoms): 9 to 19 s each on 16 vCPUs (AMD EPYC, Intel Xeon).", "r²SCAN spin–orbit band edges (10 atoms): 113 s on 16 vCPUs (Intel Xeon).", "HSE06 band edges, 2 runs (10 to 20 atoms): 46 to 79 s each on 16 vCPUs (AMD EPYC).", "r²SCAN spin–orbit band edges (20 atoms): 48 s on 60 vCPUs (AMD EPYC)."]}